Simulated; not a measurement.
{"material": "amorphous La₇₉Si₂₁ oxynitride with 41% N", "family": "amorphous high-κ oxides", "design": {"base": "La", "second": "Si", "second_percent": 21, "third": null, "third_percent": 0, "fourth": null, "fourth_percent": 0, "nitrogen": 41}, "nominal_atomic_percent": {"La": 33.88, "N": 23.42, "O": 33.7, "Si": 9.01}, "method": "One cell of this glass, which learned potentials quenched from the melt and DFT then relaxed. One cell's values scatter about the glass's. Springs kept the hot anions from pairing. So fast a quench leaves more disorder than a real glass has, and the composition may really crystallise or unmix. VASP then calculated the cells in r²SCAN+rVV10 at one k-point, without spin. A cell counts as relaxed if no force is over 0.15 eV/Å. A learned potential proposes how the ions follow a strain or a field, and directions in which it slides are pinned. That can leave one cell's modulus a fifth too high. The moduli are Voigt's averages, an upper bound. Neighbours are counted within 1.32 times the cation's usual distance to its three nearest anions, and their means are over the cations. The mean bond length averages each kind of bond's median. The formation energy is from the elements' crystals and molecules, whose runs had their own cutoff and k-meshes, with no correction. The electrons' responses are plain r²SCAN's. The spectrum is of independent electrons on a finer mesh, with the empty bands raised by HSE06's shift. Tauc's line is fitted where α is 30,000 to 200,000 per cm, and no gap is given where it ends well below the cells' lowest transitions. The index is at 633 nm, from ε∞ in a finite field, with that spectrum's dispersion.", "check_against_measurements": {"summary": "Against measurements on dense films and bulk glasses of oxides and oxynitrides, this method's mean error, and its root-mean-square error in a change, were: density 1% low and 5% (45 cases); Young's modulus 18% low and 21% (29 cases); index 1% high and 3% (34 cases); dielectric constant κ 3% low and 37% (76 cases); Tauc gap 13% low and 23% (31 cases, and 1 with no value). Over amorphous materials of all sorts, they were 1% high and 2% for 50 bond lengths, and 1% high and 13% for 53 coordination numbers. No formation energy or thermal conductivity was compared.", "properties": {"density": {"bar": "met", "least_change_taken_as_resolved": "12%"}, "Young's modulus": {"bar": "missed, with an error in a change of 21% (23% among films), against a bar of 11% and 64% for predicting no change", "least_change_taken_as_resolved": "26%"}, "refractive index": {"bar": "missed, with an error in a change of 4.1% among films, against a bar of 3.5% and 19% for predicting no change", "least_change_taken_as_resolved": "7%"}, "dielectric constant κ": {"bar": "missed, with an error in a change of 37% (45% among films), against a bar of 15% and 90% for predicting no change", "least_change_taken_as_resolved": "57%"}, "Tauc gap": {"bar": "missed, with an error in a change of 23%, against a bar of 9% and 39% for predicting no change", "least_change_taken_as_resolved": "26%"}, "mean bond length": {"bar": "missed, with an error in a change of 2.7% among films, against a bar of 2% and 22% for predicting no change", "least_change_taken_as_resolved": "4%"}, "mean coordination number": {"bar": "missed, with an error in a change of 13% (15% among films), against a bar of 10% and 69% for predicting no change", "least_change_taken_as_resolved": "17%"}}}, "known_limit": "In the comparison with measurements, five of nine films with much La or Zr had a calculated κ of 1.6 to 1.8 times the measured one, though two of LaLuO₃ had a third too little. So a rise in κ that comes from adding either may not be real.", "atoms_in_the_cell": {"La": 33, "N": 23, "O": 33, "Si": 9}, "density_g_per_cm3": 5.837, "youngs_modulus_gpa": 84.274, "mean_coordination": 5.643, "mean_bond_length_angstrom": 2.383, "formation_energy_ev_per_atom": -2.662, "bulk_modulus_gpa": 74.081, "shear_modulus_gpa": 32.156, "failures": [], "structure_from_the_learned_potential": {"cubic_cell_side_angstrom": 11.795, "positions_angstrom": {"La": [[4.022, 11.681, 8.857], [1.932, 10.472, 3.386], [4.512, 1.401, 4.949], [5.141, 2.941, 9.529], [0.998, 11.461, 6.639], [9.97, 1.504, 7.827], [6.326, 9.633, 3.496], [0.624, 6.686, 2.042], [10.901, 11.097, 1.147], [3.748, 1.33, 1.263], [7.172, 3.453, 6.578], [7.017, 11.458, 6.539], [10.381, 3.261, 1.125], [6.867, 3.59, 2.702], [10.16, 9.526, 9.092], [7.502, 11.554, 9.993], [11.075, 5.488, 9.605], [2.177, 8.37, 9.554], [7.947, 7.622, 6.308], [10.326, 5.28, 5.207], [7.317, 5.87, 9.041], [7.383, 0.419, 1.381], [4.182, 9.04, 6.374], [4.928, 6.976, 0.001], [1.391, 3.268, 7.387], [0.746, 7.358, 6.359], [10.013, 1.351, 4.228], [2.156, 4.209, 11.375], [8.274, 8.661, 0.408], [4.177, 5.204, 5.415], [1.368, 2.849, 3.798], [0.897, 0.937, 10.269], [10.019, 9.321, 4.021]], "N": [[8.714, 1.996, 2.236], [9.29, 10.454, 11.045], [7.722, 5.667, 4.133], [5.435, 1.443, 7.773], [11.502, 11.209, 3.676], [3.452, 9.284, 11.536], [10.273, 7.661, 5.814], [7.824, 8.196, 8.791], [1.049, 9.007, 1.551], [7.063, 7.446, 2.376], [5.15, 4.875, 7.949], [9.039, 4.295, 10.777], [4.997, 10.844, 5.128], [11.752, 1.848, 6.149], [8.62, 10.339, 2.222], [8.469, 1.619, 6.001], [4.98, 5.473, 3.023], [8.637, 5.128, 1.566], [2.79, 3.595, 2.045], [6.21, 9.268, 10.961], [5.747, 10.064, 8.217], [5.587, 7.506, 4.906], [5.108, 7.412, 9.229]], "O": [[0.192, 5.215, 0.175], [11.699, 1.407, 0.512], [2.184, 11.399, 0.989], [5.682, 3.443, 4.876], [2.95, 6.173, 1.249], [6.982, 2.204, 11.194], [3.169, 6.718, 7.326], [5.651, 1.517, 2.634], [8.022, 9.7, 5.206], [9.306, 1.655, 10.174], [3.089, 2.062, 10.737], [7.547, 3.218, 8.92], [1.86, 9.285, 5.412], [2.738, 0.938, 3.515], [7.114, 6.213, 11.372], [3.156, 5.762, 9.801], [8.74, 11.273, 8.15], [4.756, 4.52, 0.465], [10.966, 3.53, 3.436], [9.61, 6.812, 11.236], [5.259, 10.425, 1.523], [0.96, 10.171, 10.841], [2.128, 1.084, 8.074], [9.915, 7.111, 2.853], [0.783, 6.036, 4.342], [2.857, 3.329, 5.508], [0.515, 3.332, 9.644], [8.595, 5.37, 7.125], [11.739, 5.145, 7.23], [5.027, 11.702, 11.113], [0.093, 7.657, 8.916], [2.584, 9.948, 8.034], [11.463, 11.483, 8.448]], "Si": [[8.451, 6.374, 2.71], [8.608, 5.609, 11.761], [6.238, 8.769, 9.219], [8.248, 2.858, 10.357], [1.933, 9.887, 0.379], [4.182, 6.144, 8.532], [4.94, 10.156, 11.733], [3.874, 4.89, 1.854], [6.204, 6.561, 3.627]]}}, "structure_relaxed_by_dft": {"cubic_cell_side_angstrom": 11.74, "positions_angstrom": {"La": [[3.898, 11.698, 8.836], [1.975, 10.336, 3.416], [4.454, 1.441, 4.835], [5.221, 2.863, 9.713], [0.944, 11.427, 6.548], [9.808, 1.596, 7.676], [6.298, 9.605, 3.524], [0.713, 6.568, 2.13], [10.892, 11.093, 1.189], [3.666, 1.306, 1.252], [6.855, 3.519, 6.566], [6.873, 11.477, 6.506], [10.337, 3.299, 1.102], [6.858, 3.536, 2.748], [10.109, 9.519, 9.083], [7.384, 11.482, 9.887], [11.008, 5.493, 9.584], [2.143, 8.356, 9.502], [7.909, 7.645, 6.29], [10.142, 5.119, 5.327], [7.3, 5.842, 9.049], [7.388, 0.375, 1.329], [4.154, 8.933, 6.4], [4.815, 6.961, 11.616], [1.432, 3.276, 7.327], [0.732, 7.282, 6.385], [9.869, 1.324, 4.152], [2.132, 4.176, 11.273], [8.188, 8.661, 0.4], [3.718, 5.275, 4.9], [1.255, 2.684, 3.728], [0.628, 1.032, 10.167], [9.989, 9.23, 3.977]], "N": [[8.693, 1.965, 2.175], [9.203, 10.495, 11.017], [7.749, 5.567, 4.169], [5.375, 1.472, 7.792], [11.496, 11.145, 3.758], [3.401, 9.24, 11.463], [10.224, 7.555, 5.797], [7.78, 8.176, 8.767], [1.035, 8.895, 1.574], [7.304, 7.517, 2.557], [5.177, 4.748, 8.261], [8.926, 4.372, 10.686], [4.888, 10.753, 5.121], [11.652, 1.929, 6.072], [8.678, 10.359, 2.233], [8.276, 1.762, 5.838], [5.132, 5.567, 2.745], [8.596, 5.099, 1.583], [2.927, 3.59, 2.22], [6.134, 9.225, 10.872], [5.702, 10.078, 8.18], [5.545, 7.432, 4.871], [5.023, 7.434, 9.057]], "O": [[0.196, 5.171, 0.254], [0.076, 1.51, 0.679], [2.165, 11.276, 1.069], [5.478, 3.559, 4.751], [2.973, 6.075, 1.152], [7.212, 2.06, 11.063], [3.165, 6.492, 7.201], [5.625, 1.461, 2.586], [8.012, 9.734, 5.207], [9.722, 1.82, 10.175], [3.021, 2.035, 10.685], [7.799, 2.988, 8.751], [1.834, 9.156, 5.421], [2.71, 0.85, 3.492], [7.041, 6.273, 11.404], [3.05, 5.883, 9.784], [8.64, 11.298, 8.07], [4.701, 4.348, 0.294], [10.878, 3.604, 3.407], [9.546, 6.845, 11.242], [5.268, 10.275, 1.508], [0.894, 10.143, 10.823], [1.994, 1.1, 8.062], [10.074, 6.899, 2.954], [1.396, 5.944, 4.406], [2.771, 3.198, 5.417], [0.534, 3.413, 9.609], [8.461, 5.348, 7.093], [11.614, 5.1, 7.245], [4.984, 11.678, 11.106], [0.058, 7.64, 8.88], [2.529, 9.92, 7.98], [11.326, 11.427, 8.328]], "Si": [[8.55, 6.297, 2.781], [8.536, 5.631, 0.01], [6.176, 8.745, 9.139], [8.441, 2.819, 10.245], [1.886, 9.804, 0.397], [4.142, 6.063, 8.494], [4.885, 10.105, 11.667], [3.971, 4.826, 1.74], [6.288, 6.53, 3.623]]}}, "run_times": ["melt and quench on the learned potential PET-MAD-S 1.6 (with VASP's single points, to correct its pressure), 6 runs (98 to 100 atoms): 7,148 to 7,964 s each on 4 vCPUs (AMD EPYC).", "r²SCAN+rVV10 relaxation in VASP, 6 runs (98 to 100 atoms): 1,236 to 3,608 s each on 16 vCPUs (AMD EPYC).", "r²SCAN response to a field in VASP, 4 runs (98 atoms): 2,715 to 6,671 s each on 16 vCPUs (AMD EPYC, Intel Xeon).", "r²SCAN+rVV10 force constants in VASP, 4 runs (98 atoms): 1,264 to 3,011 s each on 16 vCPUs (AMD EPYC, Intel Xeon).", "r²SCAN+rVV10 elastic constants in VASP, 6 runs (98 to 100 atoms): 2,216 to 4,526 s each on 16 vCPUs (AMD EPYC, Intel Xeon).", "HSE06 levels in VASP, 4 runs (98 atoms): 466 to 678 s each on 16 vCPUs (AMD EPYC).", "r²SCAN optical spectrum in VASP, 4 runs (98 atoms): 1,289 to 1,708 s each on 16 vCPUs (AMD EPYC, Intel Xeon).", "r²SCAN response to a field in VASP (again, by damped steps, as the Born charges had missed their sum rule) (98 atoms): 5,976 s on 16 vCPUs (AMD EPYC)."]}